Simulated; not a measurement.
{"formula": "Rb2CuF5", "space_group": "P4/mmm", "property": "relaxed structure and formation energy", "method": {"name": "r²SCAN", "program": "dft", "known_error": "On oxides and halides in our tests, it missed measured formation enthalpies by 0.07 eV per atom and volumes by 1% on average. Its competing phases and elements may have used any of our builds. Put on one zero, their energies agreed within 0.13 meV per atom in nine of ten, but about one magnetic run in fifty ended in another state."}, "notes": ["A learned potential took the relaxation's first steps, and DFT finished it. No distortion of lower symmetry was looked for, except any that an order of spins or orbitals brings, so the crystal may be unstable against one.", "The hull is built from a list of measured and predicted phases of these elements, in the same method. Most of those were relaxed by a learned potential and then loosely by DFT, which in a few left the potential's cell as it was.", "In our tests the cohesive energies of 22 transition metals missed by 0.4 eV per atom on average, and a compound carries its elements' errors in proportion.", "A label such as F1 counts that element's sites, in the structure's order.", "The formation energy is relative to bcc Rb, fcc Cu and F₂ molecules.", "Our list of phases has no other structure of this formula, so none was compared.", "Its gap is called direct or indirect in the zone of the magnetic cell, which is twice as large as the crystal's primitive cell and folds its bands.", "r²SCAN can choose the wrong magnetic order, or give one to a crystal that really has none."], "caution": "Some of these results are doubtful; see the notes after them.", "values": {"formation_energy_eV_per_atom": -2.445, "energy_above_hull_meV_per_atom": 0, "cohesive_energy_eV_per_atom": 3.67, "band_gap_eV": 1.36, "gap_is_direct": true, "least_direct_gap_eV": 1.36, "density_g_per_cm3": 3.74, "volume_Å3_per_atom": 18.28, "magnetic_order": "antiferromagnetic", "kind_of_order_is_decided_in_this_method": true, "net_moment_μB_per_formula_unit": 0.0, "dimensions_of_bonding": 3, "is_polar": false, "nearest_neighbours_Å": {"Cu–F": 1.88, "Rb–F": 2.92}, "neighbours": {"Rb": "10 F (8 at 2.92 and 2 at 3.09 Å)", "Cu": "6 F (4 at 1.88 and 2 at 1.92 Å) [CuF₆ octahedron]", "F1": "2 Cu at 1.92 Å (180° apart) and 4 Rb at 3.09 Å", "F2": "1 Cu at 1.88 Å and 4 Rb at 2.92 Å"}, "shortest_distances_of_other_pairs_Å": {"Rb–Cu": 3.63, "Rb–Rb": 3.84, "Cu–Cu": 3.84}, "lowest_mixture_of_other_formulas": [{"formula": "Rb3CuF6", "space_group": "I4/m", "share_of_atoms": 0.625, "formation_energy_eV_per_atom": -2.548, "structure_is_from": "Alexandria"}, {"formula": "RbCuF4", "space_group": "P-62m", "share_of_atoms": 0.375, "formation_energy_eV_per_atom": -2.205, "structure_is_from": "our own calculations"}], "energy_above_that_mixture_meV_per_atom": -25}, "structure": {"cell": {"a": 6.173, "c": 3.838}, "sites": [["Rb", "2e", 0, 0.5, 0.5], ["Cu", "1a", 0, 0, 0], ["F", "1b", 0, 0, 0.5], ["F", "4j", 0.215, 0.215, 0]], "relaxed_in": "r²SCAN", "before_relaxation": {"source": "a calculated one, made by putting other elements into a structure from the Materials Project or the Crystallography Open Database and relaxing it with the learned potential PET-OMat", "space_group": "P4/mmm", "cell": {"a": 6.226, "c": 3.985}, "sites": [["Rb", "2e", 0, 0.5, 0.5], ["Cu", "1a", 0, 0, 0], ["F", "1b", 0, 0, 0.5], ["F", "4j", 0.2156, 0.2156, 0]]}}, "notes_on_the_results": {"notes": ["Through its 6 F, Cu shares corners with 2 Cu (Cu–F–Cu 180°). That count leaves out Rb.", "Without a U, the gap in r²SCAN of a compound with moments on an open d shell can be several times too narrow."]}, "run_times": {"relaxation_and_ground_state": ["The learned potential PET-MAD, first guess at the structure, which DFT may not use (8 atoms): 10 s on 4 vCPUs (AMD EPYC).", "r²SCAN single point, 11 runs: from 4 s (8 atoms, 128 k-points, light settings) to 40 s (8 atoms, 250 k-points, spin-polarised) on 4 vCPUs, summing to 2.5 min.", "r²SCAN relaxation, 2 runs (spin-polarised): 14 s (16 atoms, 32 k-points, 5 steps) and 30 s (8 atoms, 300 k-points, 8 steps) on 4 vCPUs (Intel Xeon 6975P-C).", "r²SCAN single point with band energies (16 atoms, 5×5×5 k-mesh, bands at 38 k-points, spin-polarised): 9 s on 16 vCPUs (AMD EPYC).", "r²SCAN single point with band energies (16 atoms, 5×5×5 k-mesh, bands at 41 k-points, spin-polarised): 21 s on 4 vCPUs (AMD EPYC).", "Together these used 18 vCPU-minutes."]}}